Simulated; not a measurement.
{"material": "amorphous Ge₃₃Te₆₇", "family": "selector and phase-change alloys", "design": {"base": "Te", "second": "Ge", "second_percent": 33, "third": null, "third_percent": 0, "fourth": null, "fourth_percent": 0}, "nominal_atomic_percent": {"Ge": 33.0, "Te": 67.0}, "method": "One cell of this glass, which learned potentials quenched from the melt and DFT then relaxed. One cell's values scatter about the glass's. The melts were cooled under a load, which was chosen to bring six trial glasses near their measured densities. So fast a quench leaves more disorder than a real glass has, and the composition may really crystallise or unmix. VASP then calculated the cells in r²SCAN+rVV10 at one k-point, without spin. A cell counts as relaxed if no force is over 0.15 eV/Å. A learned potential proposes how the ions follow a strain or a field, and directions in which it slides are pinned. That can leave one cell's modulus a fifth too high. The moduli are Voigt's averages, an upper bound. Neighbours are counted within 0.4 Å of the sum of their covalent radii but not across four-membered rings, and their means are over the atoms. The mean bond length averages each kind of bond's median. The formation energy is from the elements' crystals and molecules, whose runs had their own cutoff and k-meshes, with no correction. The electrons' responses are plain r²SCAN's. The spectrum is of independent electrons on a finer mesh, with the empty bands raised by HSE06's shift. Tauc's line is fitted where α is 100,000 to 400,000 per cm. The index is at 1550 nm, from that spectrum alone. The index leaves out the defects' absorption, below the Tauc gap or under 0.25 eV in r²SCAN. A nearly gapless cell's index can be a fifth from the others'.", "check_against_measurements": {"summary": "Against measurements on chalcogenide films and glasses, this method's mean error, and its root-mean-square error in a change, were: density 3% low and 4% (32 cases, and 1 with no value); Young's modulus 14% low and 20% (32 cases); index 7% high and 11% (18 cases); dielectric constant κ 4% high and 24% (8 cases, and 2 with no value); Tauc gap 22% low and 29% (27 cases). Over amorphous materials of all sorts, they were 1% high and 2% for 50 bond lengths, and 1% high and 13% for 53 coordination numbers. Between like materials the Tauc gap did no better than predicting no change. There were too few cases to judge dielectric constant κ. No formation energy or thermal conductivity was compared.", "properties": {"density": {"bar": "met", "least_change_taken_as_resolved": "10%"}, "Young's modulus": {"bar": "missed, with an error in a change of 20%, against a bar of 13% and 44% for predicting no change", "least_change_taken_as_resolved": "22%"}, "refractive index": {"bar": "missed, with an error in a change of 11%, against a bar of 3.5% and 22% for predicting no change", "least_change_taken_as_resolved": "13%"}, "mean bond length": {"bar": "missed, with an error in a change of 2.7% among films, against a bar of 2% and 22% for predicting no change", "least_change_taken_as_resolved": "4%"}, "mean coordination number": {"bar": "missed, with an error in a change of 13% (15% among films), against a bar of 10% and 69% for predicting no change", "least_change_taken_as_resolved": "17%"}}, "failed": {"Tauc gap, between like materials": "an error in a change of 29%, against a bar of 9% and 24% for predicting no change"}}, "atoms_in_the_cell": {"Ge": 33, "Te": 67}, "density_g_per_cm3": 5.504, "youngs_modulus_gpa": 24.552, "mean_coordination": 2.7, "mean_bond_length_angstrom": 2.738, "formation_energy_ev_per_atom": 0.055, "refractive_index": 5.015, "tauc_gap_ev": 0.496, "bulk_modulus_gpa": 19.609, "shear_modulus_gpa": 9.507, "hse06_gap_between_levels_at_gamma_ev": 0.704, "failures": ["It gave no response to a field. The electrons didn't reach self-consistency."], "structure_from_the_learned_potential": {"cubic_cell_side_angstrom": 14.643, "positions_angstrom": {"Ge": [[11.843, 8.722, 7.773], [1.948, 5.084, 5.442], [13.654, 7.406, 4.047], [4.645, 5.936, 8.103], [8.235, 4.099, 13.566], [6.686, 13.359, 4.633], [11.564, 6.328, 0.979], [4.182, 2.105, 14.009], [7.322, 8.18, 11.104], [13.385, 10.956, 4.827], [13.461, 13.877, 1.757], [1.407, 8.592, 6.761], [6.203, 2.894, 2.404], [11.046, 1.454, 0.294], [7.783, 0.537, 0.198], [5.251, 10.273, 5.837], [3.542, 1.39, 10.311], [11.364, 8.295, 12.653], [4.229, 9.908, 9.431], [10.916, 12.433, 8.919], [2.942, 5.103, 1.464], [8.338, 0.397, 8.028], [2.576, 1.727, 3.216], [4.645, 2.551, 6.529], [4.702, 13.363, 8.385], [9.898, 0.665, 11.478], [3.893, 7.047, 11.911], [9.598, 9.591, 1.225], [0.118, 10.042, 12.763], [1.446, 13.912, 12.998], [11.975, 1.177, 6.565], [9.617, 0.996, 3.902], [12.125, 1.742, 8.929]], "Te": [[1.194, 13.454, 2.692], [13.183, 13.635, 13.795], [8.165, 6.809, 6.133], [3.171, 11.131, 7.377], [14.391, 6.323, 6.486], [13.83, 3.536, 9.615], [13.762, 8.116, 11.318], [11.29, 2.967, 12.832], [8.994, 2.583, 1.572], [7.407, 1.726, 12.469], [7.031, 1.279, 4.899], [12.97, 4.83, 14.019], [8.177, 10.809, 13.953], [1.07, 11.922, 11.234], [1.96, 6.4, 13.555], [6.933, 12.322, 7.017], [12.785, 10.688, 14.412], [3.813, 7.386, 5.628], [10.478, 3.016, 5.554], [6.168, 7.122, 2.088], [5.051, 5.016, 10.729], [4.14, 14.461, 12.366], [5.362, 11.135, 1.492], [2.672, 3.983, 7.781], [2.419, 8.189, 10.068], [11.496, 9.131, 5.187], [12.619, 14.251, 10.289], [8.6, 13.327, 10.185], [14.26, 0.466, 5.581], [9.36, 9.919, 11.39], [5.163, 11.819, 10.842], [6.363, 8.569, 8.648], [11.567, 5.205, 3.354], [5.65, 8.617, 13.043], [6.867, 4.565, 7.207], [12.752, 1.693, 2.207], [1.765, 0.214, 8.776], [11.933, 6.179, 8.476], [1.878, 2.496, 0.655], [10.836, 6.067, 11.087], [0.178, 1.733, 11.622], [4.369, 12.198, 3.918], [0.916, 9.635, 4.206], [10.35, 13.767, 6.55], [0.388, 5.427, 2.482], [8.747, 6.04, 3.572], [2.065, 9.201, 14.378], [13.408, 8.161, 1.006], [3.147, 0.171, 6.268], [4.135, 3.929, 3.846], [10.116, 13.72, 14.307], [5.598, 4.433, 14.599], [9.672, 2.522, 9.339], [7.366, 9.718, 2.932], [9.198, 7.071, 0.151], [13.923, 10.018, 8.712], [13.843, 12.302, 7.011], [0.353, 3.044, 4.292], [8.526, 12.584, 3.072], [3.587, 7.826, 2.776], [9.564, 9.727, 8.355], [5.779, 1.636, 9.013], [2.463, 3.438, 11.618], [5.327, 0.526, 1.364], [8.046, 5.596, 10.943], [2.344, 12.288, 0.402], [11.924, 12.249, 3.098]]}}, "structure_relaxed_by_dft": {"cubic_cell_side_angstrom": 14.892, "positions_angstrom": {"Ge": [[12.075, 8.854, 7.93], [1.98, 5.193, 5.468], [13.763, 7.466, 4.063], [4.79, 6.062, 8.08], [8.268, 4.334, 13.693], [6.774, 13.451, 4.789], [11.711, 6.391, 1.071], [4.312, 2.109, 14.089], [7.452, 8.425, 11.385], [13.583, 11.092, 4.9], [13.687, 14.03, 1.795], [1.36, 8.677, 6.797], [6.3, 2.921, 2.405], [11.186, 1.51, 0.282], [7.916, 0.916, 0.102], [5.32, 10.261, 6.01], [3.614, 1.225, 10.359], [11.601, 8.354, 12.941], [4.207, 10.23, 9.67], [11.11, 12.659, 9.343], [3.062, 5.148, 1.496], [8.45, 0.292, 8.099], [2.617, 1.833, 3.157], [4.736, 2.534, 6.6], [4.7, 13.659, 8.366], [9.989, 0.87, 11.66], [3.955, 7.262, 12.078], [9.748, 9.653, 1.311], [0.027, 10.205, 13.013], [1.35, 14.079, 13.263], [12.064, 1.098, 6.704], [9.628, 0.903, 3.81], [12.267, 1.827, 9.061]], "Te": [[1.249, 13.685, 2.601], [13.412, 13.786, 14.093], [8.482, 6.82, 6.446], [3.217, 11.316, 7.472], [14.631, 6.401, 6.546], [14.1, 3.536, 9.769], [13.94, 8.275, 11.605], [11.537, 3.036, 13.067], [9.216, 2.796, 1.603], [7.496, 1.9, 12.563], [7.072, 1.181, 4.832], [13.147, 4.831, 14.428], [8.309, 10.906, 14.322], [0.875, 12.139, 11.482], [2.062, 6.598, 13.782], [7.048, 12.699, 7.287], [12.977, 10.956, 14.661], [4.101, 7.722, 5.513], [10.456, 2.797, 5.612], [6.318, 7.167, 2.011], [5.127, 5.287, 10.793], [4.224, 14.494, 12.43], [5.599, 11.197, 1.612], [2.844, 4.117, 7.816], [2.409, 8.504, 10.367], [11.699, 9.238, 5.329], [12.839, 14.591, 10.396], [8.753, 13.66, 10.405], [14.307, 0.397, 5.626], [9.506, 10.101, 11.737], [5.361, 12.203, 10.997], [6.463, 9.006, 9.004], [11.641, 5.213, 3.449], [5.724, 8.815, 13.284], [6.996, 4.611, 7.35], [12.919, 1.581, 2.224], [1.668, 0.356, 8.785], [12.334, 6.331, 8.683], [2.03, 2.581, 0.577], [11.03, 6.249, 11.274], [0.281, 1.69, 11.677], [4.471, 12.109, 4.003], [0.801, 9.662, 4.226], [10.588, 13.823, 6.878], [0.465, 5.5, 2.47], [8.944, 6.189, 3.809], [2.007, 9.373, 14.602], [13.408, 8.356, 1.224], [3.146, 0.195, 6.399], [4.244, 3.995, 3.818], [9.942, 14.124, 14.683], [5.678, 4.46, 14.759], [9.827, 2.623, 9.554], [7.502, 9.688, 3.045], [9.345, 7.148, 0.204], [14.341, 10.087, 8.442], [14.167, 12.593, 6.98], [0.413, 3.231, 4.211], [8.758, 12.507, 3.506], [3.752, 7.87, 2.725], [9.805, 9.817, 8.656], [5.834, 1.588, 9.044], [2.617, 3.316, 11.65], [5.556, 0.53, 1.247], [8.173, 5.828, 11.097], [2.377, 12.44, 0.381], [12.138, 12.412, 3.159]]}}, "run_times": ["melt and quench on a learned NEP in LAMMPS, and an anneal on PET-MAD-S 1.6, 6 runs (100 atoms): 1,046 to 1,295 s each on 4 vCPUs (AMD EPYC).", "r²SCAN+rVV10 relaxation in VASP, 6 runs (100 atoms): 839 to 1,912 s each on 16 vCPUs (AMD EPYC, Intel Xeon).", "r²SCAN response to a field in VASP, with no result, 2 runs: 97 to 9,733 s each on 16 vCPUs (AMD EPYC).", "r²SCAN+rVV10 elastic constants in VASP, 6 runs (100 atoms): 921 to 1,418 s each on 16 vCPUs (AMD EPYC, Intel Xeon).", "HSE06 levels in VASP, 4 runs (100 atoms): 211 to 292 s each on 16 vCPUs (AMD EPYC, Intel Xeon).", "r²SCAN optical spectrum in VASP, 4 runs (100 atoms): 437 to 576 s each on 16 vCPUs (AMD EPYC, Intel Xeon).", "r²SCAN response to a field in VASP, 2 runs (100 atoms): 1,750 to 2,823 s each on 16 vCPUs (AMD EPYC, Intel Xeon).", "r²SCAN+rVV10 force constants in VASP, 2 runs (100 atoms): 495 to 605 s each on 16 vCPUs (AMD EPYC, Intel Xeon)."]}